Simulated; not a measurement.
{"formula": "TbScO3", "space_group": "Pnma", "property": "relaxed structure and ground state", "method": {"name": "SCAN", "program": "VASP 6.6.1", "in_general": "The crystal is relaxed with density functional theory in VASP, a plane-wave PAW code, using SCAN, a meta-GGA functional, with spin. DFT starts from a learned potential's guess (PET-MAD or PET-OMat) where that lies near the starting structure, and from the starting structure too where the guess goes far. A few collinear magnetic orders are tried wherever a moment survives, and the relaxation keeps the starting symmetry unless such an order lowers it. All this is at 0 K, for perfectly ordered crystals, without zero-point energy, spin–orbit coupling, a Hubbard U or long-range dispersion forces. VASP gives the energies, forces and stresses, and our own optimiser moves the atoms and the cell, with the stress corrected for the finite cutoff.", "caveats": ["Holding 4f in the core can leave false steps in formation energy against La and Lu, which keep it in the valence. We haven't measured them in SCAN. A frozen 4f shell overstates the lanthanides' contraction. In our r²SCAN tests against measured cells, insulators' volumes were typically 2% too large with Pr or Nd and 1 to 2% too small with Dy to Tm, against 0.5% too large with Y, La or Lu.", "Tb's filled 4f level can really lie above the anions' bands, and narrow the gap greatly. Tb₂O₃'s measured optical gap is 3.8 eV (quoted by Gillen et al., arXiv:1208.0503), while in our test HSE06 gave 5.1 with that shell frozen.", "Our PAW files hold the 4f electrons of Tb in the core, as those of a trivalent ion, so its 4f moments and levels are left out unless a method treats that shell by name."]}, "notes": ["Tb is calculated as trivalent, with its 4f electrons held in the core, so their moment and levels are left out.", "Holding 4f in the core can leave false steps in formation energy against La and Lu, which keep it in the valence. We haven't measured them in SCAN. A frozen 4f shell overstates the lanthanides' contraction. In our r²SCAN tests against measured cells, insulators' volumes were typically 2% too large with Pr or Nd and 1 to 2% too small with Dy to Tm, against 0.5% too large with Y, La or Lu. Tb's filled 4f level can really lie above the anions' bands, and narrow the gap greatly. Tb₂O₃'s measured optical gap is 3.8 eV (quoted by Gillen et al., arXiv:1208.0503), while in our test HSE06 gave 5.1 with that shell frozen."], "values": {"volume_Å3_per_atom": 12.2, "density_g_per_cm3": 6.86, "formation_energy_eV_per_atom": -3.895, "band_gap_eV": 5.11, "least_direct_gap_eV": 5.11, "magnetic_order_without_4f_moments": "none"}, "structure": {"cell": {"a": 5.701, "b": 7.905, "c": 5.414}, "sites": [["Tb", "4c", 0.0609, 0.25, 0.4813], ["Sc", "4a", 0, 0, 0], ["O", "4c", 0.4457, 0.25, 0.628], ["O", "8d", 0.1931, 0.567, 0.6903]], "relaxed_in": "SCAN", "starting_structure": "a measured one from the Crystallography Open Database", "before_relaxation": {"space_group": "Pnma", "cell": {"a": 5.729, "b": 7.917, "c": 5.465}, "sites": [["Tb", "4c", 0.0595, 0.25, 0.4836], ["Sc", "4a", 0, 0, 0], ["O", "4c", 0.4449, 0.25, 0.6202], ["O", "8d", 0.2007, 0.5564, 0.6918]]}}, "measured": ["Measured at an unlisted temperature: a = 5.729 Å, b = 7.917 Å and c = 5.465 Å (Liferovich and Mitchell, Journal of Solid State Chemistry 177, 2188, 2004; COD 1534045). The relaxed volume is 1.6% smaller. In the measured cell, the relaxed fractional coordinates put every atom within 0.10 Å of its measured place."], "notes_on_the_results": {"notes": ["Relaxed TbScO₃: space group Pnma, 20 atoms in the primitive cell, 12.20 Å³ per atom, 6.86 g/cm³", "Neighbours: Tb has 8 O at 2.21 to 2.85 Å [1 more O at 3.36 Å]. Sc has 6 O (2 at 2.07, 2 at 2.10 and 2 at 2.12 Å) [ScO₆ octahedron]. O1 has 2 Sc at 2.12 Å and 2 Tb at 2.21 and 2.33 Å. O2 has 2 Sc at 2.07 and 2.10 Å and 3 Tb (1 at 2.25, 1 at 2.56 and 1 at 2.85 Å). The shortest Tb–Sc distance is 3.19 Å, Tb–Tb 3.79 Å and Sc–Sc 3.93 Å.", "Formation energy: −3.895 eV per atom, from hcp Tb (space group P6_3/mmc, with weak ferromagnetic 5d moments in SCAN), hcp Sc (space group P6_3/mmc, ferromagnetic in SCAN, unlike the real metal) and O₂ molecules.", "Magnetism: no moments survive from a start with parallel spins. Tb's 4f moment is left out, since its 4f electrons are held in the core.", "Band gap (SCAN): 5.11 eV, direct, at Γ."]}, "run_times": {"this_calculation": ["VASP, SCAN single point, 2 runs (20 atoms): 6.6 min (90 k-points) and 47 min (24 k-points, spin-polarised, light settings) on 4 vCPUs.", "The learned potential PET-OMat, finite-difference Hessian to precondition DFT's relaxation (20 atoms): 10 s on 4 vCPUs (AMD EPYC).", "VASP, SCAN relaxation (20 atoms, 24 k-points, 3 steps): 5.8 min on 16 vCPUs (AMD EPYC).", "VASP, SCAN single point with band energies (20 atoms, 36 k-points, bands at 74 k-points): 8.2 min on 16 vCPUs (AMD EPYC).", "Together these used 7.3 vCPU-hours."]}}